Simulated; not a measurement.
{"formula": "Ca6Ga5Al", "space_group": "Cmmm", "property": "plasma frequency and Fermi velocity", "method": {"name": "r²SCAN", "program": "The DFT code and BoltzTraP2 26.3.1", "known_error": "In our tests on 28 metals, its plasma frequencies missed the measured ones by 13% in the median and were mostly too high, most of all in the magnets Fe and FeSn, at 1.7 and 2.6 times the measured."}, "notes": ["BoltzTraP2 interpolated the bands from 5850 irreducible k-points. The sums over the Fermi surface are at 300 K, without spin–orbit coupling. The plasma frequency is Drude's, unscreened. All electrons are taken to have one mean free path λ, which isn't calculated. Correlations that make electrons heavier are left out."], "values": {"plasma_frequency_eV": 5.9, "rms_fermi_velocity_1e5_m_per_s": 8.71, "resistivity_times_mean_free_path_1e-16_ohm_m2": 12.7, "lowest_plasma_frequency_eV": 5.67, "highest_plasma_frequency_eV": 6.08, "resistivity_times_mean_free_path_along_best_axis_1e-16_ohm_m2": 12.0, "resistivity_times_mean_free_path_along_worst_axis_1e-16_ohm_m2": 13.7}, "structure": {"cell": {"a": 5.163, "b": 15.512, "c": 7.321}, "sites": [["Ca", "4k", 0, 0, 0.2443], ["Ca", "8n", 0, 0.3312, 0.2493], ["Ga", "2b", 0.5, 0, 0], ["Ga", "4i", 0, 0.166, 0], ["Ga", "4j", 0, 0.1612, 0.5], ["Al", "2c", 0.5, 0, 0.5]], "relaxed_in": "r²SCAN", "starting_structure": "a calculated one from the Alexandria database"}, "ground_state": {"method": "r²SCAN", "program": "dft", "energy_above_hull_meV_per_atom": 74, "magnetic_order": "none"}, "notes_on_the_results": {"notes": ["The plasma frequency is 6.08 eV along b, 5.95 along a and 5.67 along c, with a root mean square of 5.90. On their own k-mesh, these sums have 0.43 states per eV and atom at the Fermi level.", "The resistivity times λ is 12.0 × 10⁻¹⁶ Ω m² along b, 12.4 along a and 13.7 along c, with a harmonic mean of 12.7."]}, "run_times": {"this_property": ["r²SCAN single point with band energies, 13 runs (12 atoms, 160 k-points): from 13 s (bands at 330 k-points) to 71 s (bands at 2,169 k-points) on 16 vCPUs (AMD EPYC), summing to 7.9 min.", "BoltzTraP2, band interpolation and Boltzmann transport, 5 runs (12 atoms): from 9 s (8 bands, 60 irreducible k-points) to 35 s (9 bands, 2,169 irreducible k-points) on 4 vCPUs (AMD EPYC), summing to 76 s.", "BoltzTraP2, band interpolation and Boltzmann transport (12 atoms, 9 bands, 5,850 irreducible k-points): 91 s on 32 vCPUs (AMD EPYC).", "Together these used 3.0 vCPU-hours."]}}